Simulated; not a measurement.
{"title": "The binding of Co–H pairs in Cu", "host": {"structure": "face-centred cubic", "space_group": "Fm-3m (225)", "sites_in_the_supercell": 108, "its_shortest_side_Å": 10.7}, "method": "Plane-wave PAW DFT in VASP 6.6.1, at 0 K and with no zero-point energy, in one periodic supercell of the ideal crystal. The learned potential PET-MAD proposed starts, and r²SCAN relaxed them. PBEsol and RPBE are single points on those structures, scaled to each one's own volume, and might themselves prefer others. All three share r²SCAN's corrections for a denser k-mesh and for elastic images. Relaxations were at a fixed lattice, at 420 eV on a 2×2×2 shifted mesh. The pairs' began shaken, and any symmetry that they nearly ended with was then made exact. The guests' values are from final single points at 500 eV, on a 4×4×4 shifted mesh, with Gaussian smearing of 0.2 eV extrapolated to none. The denser mesh is 6×6×6 shifted, with r²SCAN's density held, so VASP warns of its stress and forces, which aren't used. The potential relaxed 33 placings of the pair, and r²SCAN 4 of those: the nearest few, and the potential's lowest. So a lower form, or a bound one further apart, can have been missed. Sites are compared without the correction for images, with a replaced atom going to the bulk. Alone, Co was relaxed with spin. The pairs were relaxed with spin, from one set of starting moments. A run with spin began with a few cycles of PBEsol+U, which aren't meant to converge, so that its moments started full. No value has a U.", "definitions": "A binding energy is the total energy of the two lone guests' cells, less that of the pair's cell and the perfect one, so it's positive where they attract. It's corrected for each cell's elastic energy with its periodic images, by point dipoles in an anisotropic continuum, from r²SCAN's stresses and stiffness in all three methods. Each guest is on the site that r²SCAN found lowest for it alone, of those listed as tried, and may shift in a pair. Only the lowest place of each sort is given, and another, such as a second kind of void, can lie within 0.03 eV. The host lacks only the atoms that the guests replace. No further vacancy, antisite or third guest takes part, and nothing precipitates, though any of those may lie far lower. Spins are collinear, with no spin–orbit coupling. A relaxation volume is that by which the free crystal would swell, and a moment is that in the atom's own sphere. A guest's neighbours are the host's atoms up to 0.35 Å beyond its nearest. A lone guest's offset of under 0.1 Å from its site may only be left from a shaken start.", "lab_check": "Pairs of a substitutional and an interstitial guest missed our mark against measurements. For O with Ti, V and Ta in Nb, r²SCAN binds too weakly by 0.19, 0.14 and 0.24 eV (27, 25 and 80%), so its mean error is 37% of their mean binding, where the mark was 30%. The signs and the order are right. Those measurements (Lauf and Altstetter, Acta Metall. 27, 1979) rest on a model of trapping in alloys of a few per cent. No other host, and no interstitial but O, was checked.", "known_errors": "The cell's size is probably the largest error. Going from 108 to 256 atoms moved r²SCAN's binding energy of the closest pair by 0.004 eV (2%) for Al–Al in Cu and 0.005 (10%) for Cu–Cu in Al, but by 0.08 (48%) for Ti–O in Al, whose greatest fell by 0.06 (60%). So one of under about 0.1 eV may be the cell's, even where the methods agree. Relaxing at the coarser settings can leave 0.02 eV, which is 20% of a weak binding of 0.1 eV. In five cases, denser meshes moved r²SCAN's by up to 0.024 eV (at most 14% of a case's largest), and the other two methods', with the shared correction, by up to 0.04 (at most 42%). In two, a higher cutoff with harder datasets moved them by up to 0.008 eV (5%). Those tests moved a lone guest's relaxation volume by up to 1.3 Å³ (20%). A harder search with the same potential, from another seed, found no lower pair in 6 of 6 cases. All these tests were in Al or Cu, but for one of the self-consistent mesh in Mo. Halving the smearing moves a binding energy by 0.005 eV on average (5% of a weak one), and by up to 0.025. No second code has repeated these values.", "host's_volume_per_atom_Å³": {"r²SCAN": 11.39, "PBEsol": 11.31, "RPBE": 12.41}, "lone_guests_in_r²SCAN": {"Co": {"site": "in place of Cu", "neighbours_Å": "12 Cu at 2.53", "off_its_site_Å": 0.0, "Bader_charge": 0.2, "moment_μB": 1.87, "relaxation_volume_Å³": 0.6, "principal_elastic_dipoles_eV": [0.6, 0.6, 0.6]}, "H": {"site": "between the sites", "other_sites_tried_eV_above_it": {"off-centre in a vacancy of Cu": 0.87}, "neighbours_Å": "6 Cu at 1.83", "Bader_charge": -0.28, "relaxation_volume_Å³": 2.7, "principal_elastic_dipoles_eV": [2.7, 2.7, 2.7]}}, "pairs": [{"distance_Å": 1.63, "binding_energy_eV": {"r²SCAN": -0.14, "PBEsol": 0.04, "RPBE": 0.069}, "of_which_the_corrections_eV": {"for_images": 0.002, "to_the_densest_mesh": 0.004}, "r²SCAN": {"shared_neighbours": 3, "change_in_relaxation_volume_Å³": 0.9, "host's_largest_move_Å": 0.1, "Co": {"neighbours_Å": "3 Cu at 2.48, 6 Cu at 2.54, 3 Cu at 2.67", "off_its_site_Å": 0.08, "Bader_charge": 0.24, "moment_μB": 1.77}, "H": {"neighbours_Å": "3 Cu at 1.64", "Bader_charge": -0.29, "moment_μB": 0.0}}}, {"distance_Å": 1.82, "binding_energy_eV": {"r²SCAN": 0.092, "PBEsol": 0.209, "RPBE": 0.179}, "of_which_the_corrections_eV": {"for_images": 0.0, "to_the_densest_mesh": 0.01}, "r²SCAN": {"shared_neighbours": 4, "change_in_relaxation_volume_Å³": -0.2, "host's_largest_move_Å": 0.05, "Co": {"neighbours_Å": "4 Cu at 2.51, 4 Cu at 2.54, 4 Cu at 2.58", "off_its_site_Å": 0.03, "Bader_charge": 0.21, "moment_μB": 1.78}, "H": {"neighbours_Å": "5 Cu at 1.83", "Bader_charge": -0.3, "moment_μB": -0.01}}}, {"distance_Å": 3.15, "binding_energy_eV": {"r²SCAN": -0.023, "PBEsol": -0.041, "RPBE": -0.03}, "of_which_the_corrections_eV": {"for_images": 0.001, "to_the_densest_mesh": 0.0}, "r²SCAN": {"shared_neighbours": 3, "change_in_relaxation_volume_Å³": 0.0, "host's_largest_move_Å": 0.04, "Co": {"neighbours_Å": "3 Cu at 2.52, 6 Cu at 2.53, 3 Cu at 2.55", "off_its_site_Å": 0.02, "Bader_charge": 0.19, "moment_μB": 1.87}, "H": {"neighbours_Å": "3 Cu at 1.81, 3 Cu at 1.84", "Bader_charge": -0.28, "moment_μB": 0.0}}}, {"distance_Å": 3.99, "binding_energy_eV": {"r²SCAN": 0.007, "PBEsol": 0.017, "RPBE": 0.018}, "of_which_the_corrections_eV": {"for_images": 0.001, "to_the_densest_mesh": 0.0}, "r²SCAN": {"shared_neighbours": 1, "change_in_relaxation_volume_Å³": 0.0, "host's_largest_move_Å": 0.04, "Co": {"neighbours_Å": "1 Cu at 2.51, 1 Cu at 2.52, 8 Cu at 2.53, 2 Cu at 2.54", "off_its_site_Å": 0.01, "Bader_charge": 0.2, "moment_μB": 1.87}, "H": {"neighbours_Å": "1 Cu at 1.82, 4 Cu at 1.83, 1 Cu at 1.84", "Bader_charge": -0.28, "moment_μB": 0.0}}}], "greatest_binding_energy_of_these_eV": {"r²SCAN": 0.092, "PBEsol": 0.209, "RPBE": 0.179}, "the_methods'_agreement": {"the_closest_form": "repels in r²SCAN; attracts in PBEsol and RPBE", "each_method's_lowest_form": "attracts in r²SCAN, PBEsol and RPBE", "methods_that_prefer_another_form_than_r²SCAN's_by_over_0.02_eV": "none"}, "pairing_constant": {"about": "The number of pairs over the product of the lone guests' numbers, all three counted per host atom, in a dilute solution at equilibrium. It's summed over the listed forms that bind, each by its number of orientations, and has no vibrational or magnetic entropy, so it's good only to an order of magnitude at best. It's less sure where a lone guest rattles on its site, as F does in Cu, whose 24 orientations could as well count as one. The guests may not move fast enough to reach it.", "log10_at_100_°C": {"r²SCAN": 2.1, "PBEsol": 3.6, "RPBE": 3.2}, "log10_at_400_°C": {"r²SCAN": 1.8, "PBEsol": 2.4, "RPBE": 2.3}}, "atoms_near_r²SCAN's_lowest_pair_Å": "Co 0.00 0.00 0.00; H 0.00 0.00 1.82; Cu 1.83 0.00 1.82; Cu -1.83 0.00 1.82; Cu 0.00 1.83 1.82; Cu 0.00 -1.83 1.82; Cu 0.00 0.00 3.65; Cu 1.79 0.00 -1.76; Cu -1.79 0.00 -1.76; Cu 0.00 1.79 -1.76; Cu 0.00 -1.79 -1.76; Cu 1.80 1.80 0.02; Cu -1.80 1.80 0.02; Cu 1.80 -1.80 0.02; Cu -1.80 -1.80 0.02; Cu 1.80 1.80 3.62; Cu -1.80 1.80 3.62; Cu 1.80 -1.80 3.62; Cu -1.80 -1.80 3.62", "doubts": ["Some of these results are doubtful; see the notes after them."], "notes_on_the_results": {"doubts": ["The methods' moments differ by over 1 μB in the pair at 1.63 Å. r²SCAN tends to overstate moments in metals, but any of them may also have missed its lowest state."]}, "run_times": ["a reference's energy against its size, by r²SCAN in VASP (1 atoms): 138 s on 32 vCPUs (AMD EPYC).", "a reference's energy against its size, by PBEsol in VASP (1 atoms): 50 s on 32 vCPUs (AMD EPYC).", "a reference's energy against its size, by RPBE in VASP (1 atoms): 55 s on 32 vCPUs (AMD EPYC).", "a relaxation by r²SCAN at the quick settings, in VASP, 11 runs (108 to 109 atoms): 539 to 5,189 s each on 32 vCPUs (AMD EPYC).", "the strained host, for its stiffness, by r²SCAN in VASP, 6 runs (1 atoms): 391 to 592 s each on 32 vCPUs (AMD EPYC).", "tests of the perfect cell for a distortion and a moment, by r²SCAN in VASP (108 atoms): 4,659 s on 32 vCPUs (AMD EPYC).", "a single point by r²SCAN at the final settings, and on a denser mesh with its density held, in VASP, 10 runs (108 to 109 atoms): 1,331 to 26,927 s each on 32 vCPUs (AMD EPYC, Intel Xeon).", "a search with the learned potential PET-MAD, 6 runs: 32 to 110 s each on 8 vCPUs (AMD EPYC, Intel Xeon).", "a single point by PBEsol at the final settings, in VASP, 7 runs (108 to 109 atoms): 366 to 6,651 s each on 32 vCPUs (AMD EPYC, Intel Xeon).", "a single point by RPBE at the final settings, in VASP, 7 runs (108 to 109 atoms): 449 to 18,040 s each on 32 vCPUs (AMD EPYC)."]}